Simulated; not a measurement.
{"formula": "Mn5Sn(PO4)6", "space_group": "P1", "property": "orbital make-up of the electronic states", "method": {"name": "r²SCAN+U (U = 1.7 eV on Mn), with Löwdin's projections of the states", "program": "our DFT code", "known_error": "In our tests on eleven compounds of Cr to Ni, VASP's U, which acts on other orbitals than our DFT code's, gave the d states 1 to 9 points more of the valence edge, in one made the lowest empty state another band's, and moved the d states' centre up by up to 0.4 eV and the anion's p down by up to 0.6 in the five where those were compared, while another choice of orbitals often changes a share by 10 to 60% of itself."}, "notes": ["Our DFT code projects the states on free atoms' orbitals, made orthogonal by Löwdin's method, and our own script averages over energy, so counts and shares are approximate.", "A shell's centre is the mean energy of the middle 80% of its filled states, over all its element's atoms, and its marks are the means around their 10% and 90% points. Its count includes its share of the bonds, so a formally empty shell has one too.", "What a shell has below the lowest energy that is counted, as in the 2s bands of N, O and F, is left out, so its count can be short.", "Energies are from the valence-band top, and states are counted down to −12 eV, or −17 for Sn 5s. A shell may have gaps between its marks, so its centre is a mean and needn't be a level. Weight in a distant band can pull a mark far out, and the centre too.", "The U lowers the filled states of the shell that it acts on and raises the empty ones, so these figures depend on its size.", "The shares of the highest filled and the lowest empty state are means over any states that are degenerate with them. Those within 0.3 eV can differ, since a flatter band nearby can outweigh that state.", "The rest of the states lies in shells that aren't named, such as most elements' outer s, or in no orbital, as between the atoms. Most metals' empty p shells aren't projected on, so their neighbours' counts and shares take in part of that weight.", "These states are calculated without spin–orbit coupling, which would split Sn 5p.", "The remaining notes are on the crystal's structure and ground state.", "In our tests on oxides of divalent Mn or Ni, the gap in r²SCAN with a U was mostly too narrow, by up to 1.8 eV.", "r²SCAN+U can choose the wrong magnetic order, or give one to a crystal that really has none.", "With a U, an order of the d orbitals can distort a crystal far more than it really does."], "caution": "The crystal's structure or ground state is in some doubt; see the notes after the results.", "values": {"filled_shells": {"Mn 3d": {"electrons_per_atom": 4.9, "centre_eV": -3.6, "lower_mark_eV": -6.9, "upper_mark_eV": -1.1}, "Sn 5s": {"electrons_per_atom": 0.6, "centre_eV": -9.56, "lower_mark_eV": -10.9, "upper_mark_eV": -5.0}, "Sn 5p": {"electrons_per_atom": 0.9, "centre_eV": -7.01, "lower_mark_eV": -9.7, "upper_mark_eV": -3.7}, "P 3p": {"electrons_per_atom": 1.0, "centre_eV": -6.22, "lower_mark_eV": -7.9, "upper_mark_eV": -3.3}, "O 2p": {"electrons_per_atom": 5.1, "centre_eV": -4.04, "lower_mark_eV": -7.9, "upper_mark_eV": -1.5}}, "shares_within_0.3_eV_of_the_valence_band_top_percent": {"O 2p": 48, "Mn 3d": 44, "P 3p": 1, "the rest": 6}, "shares_within_0.3_eV_of_the_conduction_band_bottom_percent": {"Mn 3d": 53, "O 2p": 35, "P 3p": 2, "the rest": 10}, "shares_of_the_highest_filled_state_percent": {"O 2p": 51, "Mn 3d": 43, "P 3p": 1, "the rest": 6}, "shares_of_the_lowest_empty_state_percent": {"Mn 3d": 53, "O 2p": 32, "P 3p": 2, "Sn 5s": 2, "the rest": 11}, "other_spins_edge_below_the_valence_band_top_eV": 0.55, "other_spins_edge_above_the_conduction_band_bottom_eV": 0.45, "top_and_bottom_have_opposite_spins": true}, "structure": {"cell": {"a": 8.506, "b": 8.508, "c": 8.564, "alpha": 61.09, "beta": 60.25, "gamma": 60.05}, "sites": [["Mn", "1a", 0, 0, 0], ["Mn", "1a", 0.1367, 0.5736, 0.1392], ["Mn", "1a", 0.2854, 0.1375, 0.2853], ["Mn", "1a", 0.4891, 0.5041, 0.4982], ["Mn", "1a", 0.6387, 0.0837, 0.6319], ["Sn", "1a", 0.7823, 0.6393, 0.7855], ["P", "1a", 0.1011, 0.8254, 0.6783], ["P", "1a", 0.1887, 0.3184, 0.5901], ["P", "1a", 0.3871, 0.8255, 0.0981], ["P", "1a", 0.5993, 0.3037, 0.9029], ["P", "1a", 0.6739, 0.8138, 0.3949], ["P", "1a", 0.8942, 0.3163, 0.1878], ["O", "1a", 0.0262, 0.5073, 0.6133], ["O", "1a", 0.0637, 0.3254, 0.2052], ["O", "1a", 0.0855, 0.8138, 0.8706], ["O", "1a", 0.1413, 0.0029, 0.5155], ["O", "1a", 0.1556, 0.1445, 0.7494], ["O", "1a", 0.2062, 0.3259, 0.3965], ["O", "1a", 0.2188, 0.815, 0.0813], ["O", "1a", 0.2477, 0.6377, 0.6462], ["O", "1a", 0.3278, 0.0082, 0.1378], ["O", "1a", 0.383, 0.3171, 0.5645], ["O", "1a", 0.4015, 0.3203, 0.0693], ["O", "1a", 0.4553, 0.6434, 0.2418], ["O", "1a", 0.5178, 0.0002, 0.3301], ["O", "1a", 0.5476, 0.8465, 0.899], ["O", "1a", 0.5818, 0.2871, 0.7439], ["O", "1a", 0.6195, 0.6384, 0.4772], ["O", "1a", 0.6221, 0.4933, 0.8497], ["O", "1a", 0.6909, 0.8399, 0.5541], ["O", "1a", 0.729, 0.3158, 0.3784], ["O", "1a", 0.7619, 0.1311, 0.9626], ["O", "1a", 0.849, 0.4984, 0.0243], ["O", "1a", 0.8685, 0.7839, 0.2372], ["O", "1a", 0.9001, 0.8455, 0.6961], ["O", "1a", 0.9447, 0.1353, 0.1551]], "relaxed_in": "r²SCAN+U (U = 1.7 eV on Mn)", "starting_structure": "a calculated one from the Materials Project"}, "ground_state": {"method": "r²SCAN+U", "program": "our DFT code", "energy_above_hull_meV_per_atom": 42, "magnetic_order": "ferrimagnetic"}, "notes_on_the_results": {"notes": ["The remaining notes are on the crystal's structure and ground state.", "The crystal's relaxation began in space group R3 with 36 atoms in the primitive cell, and didn't keep that symmetry.", "The electrons with a U may settle in several states, and this is the lowest that a search found in this cell."]}, "run_times": {"this_property": ["Our DFT code, r²SCAN+U single point with density of states (36 atoms, 80 k-points, 8×8×8 k-mesh for the density of states, spin-polarised): 12 min on 16 vCPUs (AMD EPYC)."]}}